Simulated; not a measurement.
{"formula": "Hf4CoCuP2", "space_group": "Pm", "property": "orbital make-up of the electronic states", "method": {"name": "r²SCAN, with Löwdin's projections of the states", "program": "our DFT code", "known_error": "In our tests on 61 crystals, our DFT code and VASP agreed within 0.05 eV on a centre and 1 point on a share nine times in ten, but another choice of orbitals often changes a share by 10 to 60% of itself, and typically moves a centre by 0.1 eV, or by 0.3 for an early metal's d and 0.7 for a metal's p."}, "notes": ["Our DFT code projects the states on free atoms' orbitals, made orthogonal by Löwdin's method, and our own script averages over energy, so counts and shares are approximate.", "A shell's centre is the mean energy of the middle 80% of its filled states, over all its element's atoms, and its marks are the means around their 10% and 90% points. Its count includes its share of the bonds, so a formally empty shell has one too.", "Energies are from the Fermi level, and states are counted down to −12 eV, or −17 for Hf 5d and P 3p. A shell may have gaps between its marks, so its centre is a mean and needn't be a level. Weight in a distant band can pull a mark far out, and the centre too.", "Densities of states are of both spins, and are converged to about 5%, except beside narrow peaks and in dips. Those at the Fermi level are averaged over about 0.1 eV, so beside a steep edge they take in its tail.", "The rest of the states lies in shells that aren't named, such as most elements' outer s, or in no orbital, as between the atoms. Most metals' empty p shells aren't projected on, so their neighbours' counts and shares take in part of that weight.", "These states are calculated without spin–orbit coupling, which would split Hf 5d.", "The remaining notes are on the crystal's structure and ground state.", "r²SCAN puts the magnetic metals Cr, Fe and Co too low in energy beside many of their compounds, so one that has been made can seem unstable, most of all where that element is among its competing phases."], "caution": "The crystal's structure or ground state is in some doubt; see the notes after the results.", "values": {"filled_shells": {"Hf 5d": {"electrons_per_atom": 3.2, "centre_eV": -2.42, "lower_mark_eV": -6.8, "upper_mark_eV": -0.5}, "Co 3d": {"electrons_per_atom": 7.8, "centre_eV": -2.03, "lower_mark_eV": -3.7, "upper_mark_eV": -0.8}, "Cu 3d": {"electrons_per_atom": 9.6, "centre_eV": -4.01, "lower_mark_eV": -5.1, "upper_mark_eV": -2.8}, "P 3p": {"electrons_per_atom": 3.8, "centre_eV": -4.61, "lower_mark_eV": -6.6, "upper_mark_eV": -1.7}}, "states_at_the_fermi_level_per_eV_per_atom": 0.48, "mean_states_per_eV_per_atom_in_ranges_from_the_fermi_level": {"−1.5 to 0 eV": 0.74, "−0.3 to 0 eV": 0.5, "0 to 0.3 eV": 0.48, "0 to 1.5 eV": 0.47}, "shares_at_the_fermi_level_percent": {"Hf 5d": 65, "Co 3d": 16, "P 3p": 4, "Cu 3d": 3, "the rest": 12}, "states_at_the_fermi_level_per_eV_per_atom_of_its_element": {"Hf 5d": 0.63, "Co 3d": 0.63, "Cu 3d": 0.12, "P 3p": 0.079}}, "structure": {"cell": {"a": 5.171, "b": 3.579, "c": 7.445, "beta": 109.33}, "sites": [["Hf", "1a", 0, 0, 0], ["Hf", "1a", 0.4993, 0, 0.4857], ["Hf", "1b", 0.0597, 0.5, 0.6299], ["Hf", "1b", 0.5702, 0.5, 0.1463], ["Co", "1a", 0.9222, 0, 0.3613], ["Cu", "1b", 0.6422, 0.5, 0.7778], ["P", "1a", 0.4188, 0, 0.8588], ["P", "1b", 0.1413, 0.5, 0.2772]], "relaxed_in": "r²SCAN", "starting_structure": "a calculated one from the Open Quantum Materials Database"}, "ground_state": {"method": "r²SCAN", "program": "our DFT code", "energy_above_hull_meV_per_atom": 16, "magnetic_order": "antiferromagnetic"}, "notes_on_the_results": {"notes": ["Within 1.5 eV of the Fermi level the density of states, per eV and atom and averaged over about 0.1 eV, is highest (0.96) at the lower end of that range. Within 1.5 eV of the Fermi level it is lowest (0.29) at +1.35 eV.", "The remaining notes are on the crystal's structure and ground state.", "DFT often gives a metal weak moments that the real one lacks, so this one's may not be real."]}, "run_times": {"this_property": ["Our DFT code, r²SCAN single point with density of states (16 atoms, 180 k-points, 1,440-point k-mesh for the density of states, spin-polarised): 6.8 min on 16 vCPUs (AMD EPYC)."]}}